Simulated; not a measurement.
{"material": "amorphous Ge₃₅Te₆₅", "family": "selector and phase-change alloys", "design": {"base": "Te", "second": "Ge", "second_percent": 35, "third": null, "third_percent": 0, "fourth": null, "fourth_percent": 0}, "nominal_atomic_percent": {"Ge": 35.0, "Te": 65.0}, "method": "One cell of this glass, which learned potentials quenched from the melt and DFT then relaxed. One cell's values scatter about the glass's. The melts were cooled under a load, which was chosen to bring six trial glasses near their measured densities. So fast a quench leaves more disorder than a real glass has, and the composition may really crystallise or unmix. VASP then calculated the cells in r²SCAN+rVV10 at one k-point, without spin. A learned potential proposes how the ions follow a strain or a field, and directions in which it slides are pinned. That can leave one cell's modulus a fifth too high. The moduli are Voigt's averages, an upper bound. Neighbours are counted within 0.4 Å of the sum of their covalent radii but not across four-membered rings, and their means are over the atoms. The mean bond length averages each kind of bond's median. The formation energy is from the elements' crystals and molecules, with no correction. The electrons' responses are plain r²SCAN's. The spectrum is of independent electrons on a finer mesh, with the empty bands raised by HSE06's shift. Tauc's line is fitted where α is 100,000 to 400,000 per cm. The index is at 1550 nm, from that spectrum alone. The index leaves out the defects' absorption, below the Tauc gap or under 0.25 eV in r²SCAN. A nearly gapless cell's index can be a fifth from the others'.", "check_against_measurements": {"summary": "Against measurements on chalcogenide films and glasses, this method's mean error, and its root-mean-square error in a change, were: density 3% low and 4% (32 cases, and 1 with no value); Young's modulus 14% low and 20% (32 cases); index 7% high and 11% (18 cases); dielectric constant κ 4% high and 24% (8 cases, and 2 with no value); Tauc gap 22% low and 29% (27 cases). Over amorphous materials of all sorts, they were 1% high and 2% for 50 bond lengths, and 1% high and 13% for 53 coordination numbers. Between like materials the Tauc gap did no better than predicting no change. There were too few cases to judge dielectric constant κ. No formation energy or thermal conductivity was compared.", "properties": {"density": {"bar": "met", "least_change_taken_as_resolved": "10%"}, "Young's modulus": {"bar": "missed, with an error in a change of 20%, against a bar of 13% and 44% for predicting no change", "least_change_taken_as_resolved": "22%"}, "refractive index": {"bar": "missed, with an error in a change of 11%, against a bar of 3.5% and 22% for predicting no change", "least_change_taken_as_resolved": "13%"}, "mean bond length": {"bar": "missed, with an error in a change of 2.7% among films, against a bar of 2% and 22% for predicting no change", "least_change_taken_as_resolved": "4%"}, "mean coordination number": {"bar": "missed, with an error in a change of 13% (15% among films), against a bar of 10% and 69% for predicting no change", "least_change_taken_as_resolved": "17%"}}, "failed": {"Tauc gap, between like materials": "an error in a change of 29%, against a bar of 9% and 24% for predicting no change"}}, "atoms_in_the_cell": {"Ge": 35, "Te": 65}, "density_g_per_cm3": 5.354, "youngs_modulus_gpa": 23.584, "mean_coordination": 2.68, "mean_bond_length_angstrom": 2.661, "formation_energy_ev_per_atom": 0.049, "static_dielectric_constant": 30.034, "refractive_index": 4.509, "tauc_gap_ev": 0.495, "bulk_modulus_gpa": 17.892, "shear_modulus_gpa": 9.21, "electronic_dielectric_constant": 15.265, "hse06_gap_between_levels_at_gamma_ev": 0.787, "failures": [], "structure_from_the_learned_potential": {"cubic_cell_side_angstrom": 14.908, "positions_angstrom": {"Ge": [[13.372, 9.17, 11.631], [6.858, 2.999, 7.418], [0.243, 4.366, 1.416], [8.956, 5.98, 6.816], [4.65, 11.46, 12.815], [7.477, 10.139, 10.458], [7.886, 13.332, 7.622], [1.685, 6.713, 10.643], [0.394, 11.156, 4.63], [3.141, 13.093, 6.022], [5.265, 0.696, 12.411], [4.551, 11.805, 0.336], [10.259, 9.279, 4.128], [11.283, 14.708, 14.085], [1.517, 5.542, 4.61], [2.417, 1.79, 2.819], [11.249, 0.601, 1.52], [0.682, 14.648, 9.045], [5.513, 6.356, 10.194], [2.141, 3.341, 12.125], [7.356, 6.059, 0.355], [10.521, 2.754, 6.85], [8.017, 13.5, 0.037], [3.512, 6.08, 2.026], [13.057, 5.567, 6.378], [11.674, 12.114, 2.372], [1.166, 10.731, 14.231], [4.888, 14.829, 5.908], [7.919, 9.557, 7.239], [0.513, 10.381, 8.468], [12.521, 8.679, 5.123], [14.819, 3.053, 13.228], [9.785, 3.268, 14.602], [0.813, 14.302, 13.575], [3.689, 2.58, 9.167]], "Te": [[13.987, 14.355, 6.868], [9.375, 1.196, 12.994], [9.878, 4.26, 4.83], [6.59, 2.612, 11.437], [11.377, 14.491, 8.722], [8.016, 7.836, 9.223], [3.485, 7.86, 9.169], [10.131, 9.08, 1.518], [13.822, 11.442, 10.497], [13.025, 3.117, 7.325], [12.964, 14.374, 3.055], [13.41, 2.101, 11.24], [1.891, 1.487, 7.427], [14.809, 12.625, 0.533], [5.277, 7.587, 0.794], [12.714, 6.274, 3.869], [0.563, 6.452, 6.866], [14.899, 1.422, 0.308], [10.657, 12.227, 14.48], [4.311, 2.231, 4.829], [13.62, 10.135, 2.872], [2.446, 6.855, 13.12], [6.729, 13.335, 4.898], [2.217, 11.385, 11.92], [10.068, 0.217, 6.336], [2.979, 3.742, 0.92], [14.507, 8.709, 13.964], [4.358, 4.822, 12.441], [6.057, 11.119, 8.383], [6.09, 9.313, 12.504], [9.957, 11.193, 7.436], [9.855, 11.227, 10.997], [5.066, 4.865, 7.902], [10.566, 5.313, 13.134], [5.844, 0.651, 8.265], [7.978, 8.169, 4.975], [13.107, 14.466, 12.203], [8.998, 14.077, 10.255], [7.241, 2.992, 4.794], [0.501, 3.155, 4.152], [4.119, 5.772, 4.528], [6.773, 11.525, 1.516], [13.781, 5.271, 13.873], [5.978, 13.256, 11.46], [13.663, 11.558, 6.701], [4.534, 11.064, 5.139], [8.858, 14.835, 2.281], [10.885, 8.651, 12.076], [2.878, 10.014, 1.18], [0.982, 6.935, 2.369], [9.386, 6.455, 1.954], [3.238, 14.075, 0.625], [1.356, 4.218, 9.792], [9.015, 3.47, 8.852], [2.812, 0.857, 11.484], [7.492, 3.546, 1.015], [14.113, 7.228, 10.046], [5.486, 0.683, 0.102], [11.299, 7.05, 7.628], [7.934, 6.237, 12.722], [11.623, 3.127, 1.538], [1.487, 13.429, 4.04], [2.321, 12.511, 8.477], [2.154, 9.447, 5.468], [9.962, 11.841, 4.526]]}}, "structure_relaxed_by_dft": {"cubic_cell_side_angstrom": 14.979, "positions_angstrom": {"Ge": [[13.353, 9.275, 11.573], [6.824, 3.102, 7.496], [0.26, 4.316, 1.452], [8.985, 6.059, 6.821], [4.694, 11.545, 12.885], [7.545, 10.093, 10.535], [7.876, 13.239, 7.701], [1.626, 6.776, 10.647], [0.306, 11.299, 4.556], [3.173, 13.152, 5.976], [5.252, 0.665, 12.394], [4.687, 11.775, 0.359], [10.337, 9.371, 4.184], [11.517, 14.799, 14.156], [1.537, 5.527, 4.682], [2.488, 1.801, 2.81], [11.291, 0.612, 1.523], [0.657, 14.549, 9.109], [5.448, 6.473, 10.188], [2.124, 3.408, 12.154], [7.34, 6.067, 0.352], [10.573, 2.811, 6.928], [8.15, 13.429, 0.005], [3.55, 6.074, 2.105], [13.123, 5.641, 6.383], [11.796, 12.188, 2.359], [1.145, 10.819, 14.201], [4.974, 14.889, 5.984], [7.962, 9.534, 7.283], [0.408, 10.373, 8.394], [12.611, 8.729, 5.148], [14.899, 3.109, 13.334], [9.888, 3.285, 14.697], [1.203, 14.444, 13.855], [3.658, 2.493, 9.192]], "Te": [[14.022, 14.376, 6.932], [9.584, 1.197, 13.022], [9.925, 4.293, 4.887], [6.63, 2.558, 11.466], [11.357, 14.511, 8.833], [8.102, 7.785, 9.274], [3.403, 7.961, 9.139], [10.161, 9.035, 1.586], [13.898, 11.531, 10.438], [13.098, 3.203, 7.373], [13.0, 14.422, 3.067], [13.49, 2.106, 11.362], [1.782, 1.431, 7.518], [14.776, 12.682, 0.366], [5.226, 7.574, 0.751], [12.823, 6.331, 3.843], [0.583, 6.477, 6.926], [0.042, 1.483, 0.408], [10.835, 12.294, 14.722], [4.323, 2.236, 4.955], [13.639, 10.198, 2.754], [2.438, 6.952, 13.113], [6.787, 13.354, 4.941], [2.258, 11.663, 11.996], [10.057, 0.283, 6.482], [3.038, 3.76, 0.923], [14.646, 8.738, 13.812], [4.327, 4.904, 12.415], [6.075, 11.029, 8.404], [5.925, 9.28, 12.418], [9.874, 11.232, 7.432], [9.769, 11.289, 11.398], [4.978, 4.938, 7.966], [10.666, 5.423, 13.33], [5.881, 0.71, 8.376], [8.021, 8.25, 4.965], [13.537, 14.544, 12.388], [9.061, 14.09, 10.447], [7.218, 3.05, 4.864], [0.578, 3.116, 4.215], [4.148, 5.764, 4.623], [6.954, 11.348, 1.429], [13.799, 5.276, 14.093], [5.988, 13.299, 11.43], [13.603, 11.628, 6.637], [4.544, 11.104, 5.041], [8.87, 14.956, 2.201], [10.891, 8.685, 12.168], [2.831, 10.073, 1.109], [1.022, 6.933, 2.445], [9.308, 6.43, 2.009], [3.488, 14.065, 0.928], [1.306, 4.274, 9.821], [9.019, 3.663, 8.868], [2.765, 0.898, 11.478], [7.545, 3.544, 1.012], [14.107, 7.272, 10.059], [5.556, 0.691, 0.009], [11.355, 7.176, 7.588], [8.034, 6.294, 12.836], [11.662, 3.14, 1.668], [1.424, 13.596, 4.057], [2.289, 12.454, 8.376], [2.073, 9.592, 5.388], [10.082, 11.984, 4.335]]}}, "run_times": ["melt and quench on a learned NEP in LAMMPS, and an anneal on PET-MAD-S 1.6, 6 runs (100 atoms): 810 to 1,390 s each on 4 vCPUs (AMD EPYC, Intel Xeon).", "r²SCAN+rVV10 relaxation in VASP, 6 runs (100 atoms): 586 to 3,121 s each on 16 vCPUs (AMD EPYC, Intel Xeon).", "r²SCAN response to a field in VASP, 3 runs (100 atoms): 1,587 to 6,678 s each on 16 vCPUs (AMD EPYC, Intel Xeon).", "r²SCAN+rVV10 force constants in VASP, 3 runs (100 atoms): 569 to 1,177 s each on 16 vCPUs (AMD EPYC, Intel Xeon).", "r²SCAN+rVV10 elastic constants in VASP, 6 runs (100 atoms): 760 to 1,649 s each on 16 vCPUs (AMD EPYC, Intel Xeon).", "HSE06 levels in VASP, 4 runs (100 atoms): 173 to 236 s each on 16 vCPUs (AMD EPYC, Intel Xeon).", "r²SCAN optical spectrum in VASP, 4 runs (100 atoms): 423 to 481 s each on 16 vCPUs (AMD EPYC, Intel Xeon).", "r²SCAN response to a field in VASP, with no result: 64 s on 16 vCPUs (Intel Xeon)."]}